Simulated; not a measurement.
{"title": "A matched pair for the selective deposition of Ru: Ru(PhEt)(Et-chd), with butanal as the inhibitor, on Ru(0001) and on SiOCH", "precursor": "Ru(PhEt)(Et-chd) [(1-ethyl-1,4-cyclohexadiene)(ethylbenzene)ruthenium]", "inhibitor": "butanal", "co-reactant": "H₂ [hydrogen]", "series": ["Selective deposition: each precursor, after butanal, on two surfaces. The first is bare Ru(0001), and the second is methylated amorphous SiO₂ (a model of SiOCH), with 2.8 Si–CH₃ and 1.4 OH per nm²", "Selective deposition: Ru(PhEt)(Et-chd) [(1-ethyl-1,4-cyclohexadiene)(ethylbenzene)ruthenium], after each inhibitor, on two surfaces. The first is bare Ru(0001), and the second is methylated amorphous SiO₂ (a model of SiOCH), with 2.8 Si–CH₃ and 1.4 OH per nm²"], "method": "Plane-wave PAW DFT, on periodic slabs. Learned potentials quenched any glass and proposed the poses and paths, and r²SCAN+rVV10 refined the lowest, so it gives the structures, bond lengths and charges. The other functionals' energies are single points on those structures, with hybrids only where the slab has a gap. A lower pose or path may exist, and only a few sorts of first reaction were searched. On a layer those were up to three sorts at what is left of the surface, and one attack on the inhibitor.", "known_errors": "Such calculations failed our test of whether they predict a measured selectivity. A kinetic rule, which we fixed beforehand, turned their energies into a call of growth on one surface, on the other, or with no selectivity. It was right for 22 of 50 published cases (44%), where always saying “no selectivity” is right for 25. Of the 25 selective cases it got 6 and had 3 backwards, and it called 9 of the other 25 selective. Where all the functionals agreed it was right for 19 of 38. On 24 further cases it got 11, as does that same guess. This tests the slabs, the energies and that rule together, and says nothing of any one energy's accuracy. The simpler comparisons of rates that are given here weren't tested themselves, and neither they nor the methods' agreement should be read as a forecast of whether or where a film grows. Each surface is one small, ideal patch, which is taken to stay as it is. A rate is that of the most reactive site that was found, however scarce, so a face with few such sites can seem as reactive as one with many. Steps, grain boundaries, dirt, later reactions, the precursor's decomposition in the gas and the growth of nuclei are left out, so a ratio of first steps' rates isn't a film's selectivity. This method's transition states missed our check against measurements: r²SCAN+rVV10 put 18 of 19, mostly of small molecules on silicon and metals, lower against the gas than experiments do, and was off by 0.38 eV on average (76% of their mean size, or 3.7 decades in a rate at 250 °C), and rev-vdW-DF2 by 0.30 eV (59%). A second check judged r²SCAN+rVV10's mean errors by pass marks that we fixed beforehand. Its measurements are mostly of small molecules, and its desorptions mostly of weakly bound ones, near 200 K. The 55 free-energy barriers to desorption from metals were 22% off, mostly too high, which passes, but is no better than guessing one value for all (rev-vdW-DF2 was 30% off, mostly too low, and misses). Without Au and Ag r²SCAN+rVV10's error is 32%, which would miss. The 31 on bare oxides and graphite were 18% off, which passes (rev-vdW-DF2 was 29% off, and misses). The 20 prefactors of desorption were 1.5 decades off, mostly too high, which only just passes, but is no better than guessing one value for all. The 16 free-energy barriers to a first reaction on metals were 26% off, mostly too low, which misses (rev-vdW-DF2 was 26% off, mostly too low, and misses). The 14 free-energy barriers to a layer's decomposition on metals were 51% off, mostly too high, which misses, and is no better than guessing one value for all (rev-vdW-DF2 was 50% off, and misses). The worst was four times too high, in a perfect layer that left its fragments no free site, and 3 more layers gave no value. The 10 chances that a precursor reacts at a collision were 4.2 decades off, too high in 8, which misses, and is no better than guessing one value for all (rev-vdW-DF2 was 4.0 decades off, too high in 8, and misses). About half of those references are our estimates from the dose that saturates a face, whereas the calculation is for its best site. The 12 chances that H₂ or CH₄ reacts at a collision with a metal were 1.6 decades off, too high in 12, which passes (rev-vdW-DF2 was 1.0 decades off, too high in 10, and passes). The 43 full layers' densities were 27% off, which misses. On metals the outcome was right for 42 of 43 molecules that react on heating, and 18 of 27 that leave whole, which misses. Another 5 of its slowest cases hadn't ended. No rate was checked for a precursor of Mo, Ru or Hf, on a native oxide, or for any precursor on a layer. The SiOCH slab may not be in its lowest form. ", "definitions": "Energies are electronic ones, in eV, with no zero-point term. A binding energy, a top and a reaction energy count from the surface and the molecule apart, and are negative where they lie lower. A reaction's top is its highest saddle, or what stands in for one, and its products may lie higher still. Its barrier is that top above the whole molecule's bound state, as it's given. No barrier was searched between that state and the gas or a path's start, so the desorption barrier is taken as the binding's size. A reaction's values are those of the site where its path was followed, and its product may lie lower at another. A table of the fastest reaction's rates takes each method's own fastest at each temperature. But on a layer each reaction's way in from the gas was followed too, and gives the top where it's the harder step. A layer's loss counts from the intact layer, with any co-reactant apart. It's that of one of the better-held molecules, so a weaker one may go sooner, and the last ones later. A method that has no value for it is given r²SCAN+rVV10's in the fates. Those and the uptakes are a freshly dosed layer's, before any co-reactant. A star marks what is bound to the surface, and ·H a molecule or ligand that has taken up a hydrogen.", "rates": {"about": "Rates are by transition-state theory, from each named method's energies on r²SCAN+rVV10's structures, with a value for each temperature. The spread is the range of the methods' logarithms. rev-vdW-DF2 and optB88-vdW are close kin, so their agreement shows little. Gases are ideal, with their translation, rigid rotation, symmetry number and spin. Calculated vibrations are r²SCAN+rVV10's harmonic ones, of the whole molecule and of the surface's light atoms that it engages. A small imaginary one counts as real, and any under 50 cm⁻¹ is raised to that. Vibrations from the clean face are r²SCAN+rVV10's harmonic ones for the same sort of state without the inhibitor, so they leave out any entropy that crowding takes. Estimated vibrations come from a rule of ours, which turns a gas's rigid motions into soft vibrations and is fitted to calculated ones, so their prefactors are only typical ones. On 919 calculated states, most of them outside that fit, it misses the free energy's thermal part by 12% on average (about 13-fold in a rate at 280 °C), and by far more with bulky ligands, so it's shifted to match a like calculated state where there is one. For a bulky precursor that is bonded or reacting on an insulator's layer, that shift instead comes from fits of ours to how tightly its structure is held, made on about 4,000 calculated states. With each face left out in turn, they miss those states' thermal part by 5% on average (about threefold in a rate at 250 °C). They're less sure in the most crowded states, and at a top that is no saddle. On a conductor's layer the same fits are used, and are less sure, since they were made on insulators. They're corrected there by half of their mean miss on the clean face, for that precursor or else for others. Every site is taken to cover 0.2 nm², to match the calculated one, to ignore its neighbours and to trap each molecule that strikes it while it's empty. Desorption follows from that by detailed balance. “At once” marks a constant over kT/h, about 10¹³ s⁻¹, where this theory fails and no spread is given. A reaction's rate is how fast an unreacted site is converted for good, if that were its only reaction. A product can fall back until its by-product leaves, or until a further step uses it up, which is assumed to take a second. Only the time that a site spends unreacted is counted, so a rate can exceed that step's. A layer's group that leaves as a molecule counts as lost only once it's in the gas. An H atom that splits off an arriving molecule on a metal is assumed not to return. The rate includes the wait for a molecule, so it can't exceed the collisions, and methods that all reach that limit may still differ on the barrier. Tunnelling, other conformers and a weakly bound molecule's free gliding are left out, so the spread isn't the whole error. These are single steps on an ideal face, and not rates of growth.", "celsius": [150, 250, 350], "pressures_Pa": {"precursor": 10, "inhibitor": 100, "co-reactant": 100}}, "surfaces": {"Ru(0001)": {"is": "bare Ru(0001)", "work_function_eV": {"r²SCAN+rVV10": 5.15}}, "SiOCH": {"is": "methylated amorphous SiO₂ (a model of SiOCH), with 2.8 Si–CH₃ and 1.4 OH per nm²", "note": "This is one patch of 1.5 nm² of one glass, whose sites differ from each other and from other patches'. It has strained small rings, and hollows about 5 Å deep. Its methyls are all on top, where a real low-k film also has them inside, and often pores.", "slab's_band_edges_from_the_vacuum_eV": {"r²SCAN+rVV10": {"highest_filled": -7.73, "lowest_empty": -1.43}, "HSE06-D3(BJ)": {"highest_filled": -8.57, "lowest_empty": -1.24}}}}, "precursor_on_the_clean_surfaces": {"Ru(0001)": {"cell": "1.01 nm², 64 atoms before the gas, 3×3 k-points and 510 eV", "doubts": ["Some of these results are doubtful; see the notes after them."], "whole_molecule": {"held_by": "4 bonds between its Ru and the face's Ru and 4 bonds between its C and the face's Ru", "shortest_distances_Å": {"its Ru to the face's Ru": 2.38, "its C to the face's Ru": 2.14}, "its_most_stretched_bond": "Ru–C, by 91%", "bader_charge_of_the_bound_molecule_e": -0.54, "binding_energy_eV": {"r²SCAN+rVV10": -3.4, "rev-vdW-DF2": -2.82, "optB88-vdW": -2.79, "spread": "0.61 eV (18%)"}, "vibrations": "calculated", "desorption": {"log10_prefactor_per_second_at_250_C": 18.6, "log10_rate_constant_per_second": {"r²SCAN+rVV10": [-23.3, -15.2, -9.8], "rev-vdW-DF2": [-16.3, -9.6, -5.1], "optB88-vdW": [-16.0, -9.3, -4.9], "spread": [7.3, 5.9, 4.9]}}}, "fastest_reaction_by_r²SCAN+rVV10_at_250_C": {"equation": "Ru(PhEt)(Et-chd) → Ru(PhEt)* + Et-chd*", "doubts": ["Some of these results are doubtful; see the notes after them."], "sort": "scission of its Ru–Et-chd bond", "lengths_at_its_top_Å": {"Ru–C, parting": 2.86}, "bader_charge_of_the_gas's_atoms_at_its_end_e": -0.43, "reaction_energy_eV": {"r²SCAN+rVV10": -4.92, "rev-vdW-DF2": -4.2, "optB88-vdW": -4.24, "spread": "0.72 eV (15%)"}, "vibrations": "calculated", "log10_prefactor_per_second_at_250_C": 14.5, "notes_on_the_results": {"doubts": ["Its saddle is that of one stage of the reaction, and wasn't joined to the reactants and the product, so a higher one may lie on the way.", "On its path the molecule comes near its periodic image, so the values include that contact."]}}, "notes_on_the_results": {"doubts": ["The bound molecule comes within 2.3 Å of its periodic image, so its energy includes that contact.", "The bound molecule has a bond far longer than in the gas (Ru–C, by 91%), so it's only loosely called whole. Its binding, and the barriers that count from it, are those of a molecule that has already opened or partly come apart."]}}}, "inhibitor_on_the_clean_surfaces": {"Ru(0001)": {"cell": "1.01 nm², 64 atoms before the gas, 3×3 k-points and 540 eV", "whole_molecule": {"held_by": "2 bonds between its C and the face's Ru, 2 bonds between its O and the face's Ru and 1 bond between its H and the face's Ru", "shortest_distances_Å": {"its C to the face's Ru": 2.16, "its O to the face's Ru": 2.12, "its H to the face's Ru": 1.82}, "its_most_stretched_bond": "C–O, by 12%", "bader_charge_of_the_bound_molecule_e": -0.56, "binding_energy_eV": {"r²SCAN+rVV10": -1.67, "rev-vdW-DF2": -1.35, "optB88-vdW": -1.28, "spread": "0.39 eV (23%)"}, "vibrations": "calculated", "desorption": {"log10_prefactor_per_second_at_250_C": 18.3, "log10_rate_constant_per_second": {"r²SCAN+rVV10": [-1.5, 2.3, 4.8], "rev-vdW-DF2": [2.2, 5.3, 7.4], "optB88-vdW": [3.1, 6.0, 8.0], "spread": [4.6, 3.7, 3.2]}}}, "fastest_reaction_by_r²SCAN+rVV10_at_250_C": {"equation": "butanal → C₄H₇O* + H*, by C–H scission", "doubts": ["Some of these results are doubtful; see the notes after them."], "sort": "scission of one of its C–H bonds", "lengths_at_its_top_Å": {"C–H, parting": 1.49}, "bader_charge_of_the_gas's_atoms_at_its_end_e": -0.89, "reaction_energy_eV": {"r²SCAN+rVV10": -2.26, "rev-vdW-DF2": -1.88, "optB88-vdW": -1.74, "spread": "0.52 eV (23%)"}, "vibrations": "calculated", "log10_prefactor_per_second_at_250_C": 13.0, "notes_on_the_results": {"doubts": ["Its reaction energy is that of a lower form of the product, to which no way was calculated."]}}}, "SiOCH": {"cell": "1.45 nm², 109 atoms before the gas, 1×1 k-points and 540 eV", "whole_molecule": {"held_by": "1 hydrogen bond between its O and the face's H", "shortest_distances_Å": {"its O to the face's H": 1.72}, "bader_charge_of_the_bound_molecule_e": 0.03, "binding_energy_eV": {"r²SCAN+rVV10": -0.84, "rev-vdW-DF2": -0.8, "optB88-vdW": -1.0, "HSE06-D3(BJ)": -0.9, "ωB97M-V": -0.87, "spread": "0.20 eV (24%)"}, "vibrations": "calculated", "desorption": {"log10_prefactor_per_second_at_250_C": 17.4, "log10_rate_constant_per_second": {"r²SCAN+rVV10": [8.7, 10.3, 11.5], "rev-vdW-DF2": [9.2, 10.8, 11.8], "optB88-vdW": [6.7, 8.8, 10.1], "HSE06-D3(BJ)": [8.0, 9.8, 11.0], "ωB97M-V": [8.3, 10.1, 11.2], "spread": [2.5, 2.0, 1.7]}}}, "fastest_reaction_by_r²SCAN+rVV10_at_250_C": {"equation": "O–H* + butanal → O–(butanal·H)*", "sort": "addition of the face's O–H across its C=O bond", "lengths_at_its_top_Å": {"O–H, parting": 1.73, "H–O, forming": 1.01, "C–O, forming": 2.22}, "bader_charge_of_the_gas's_atoms_at_its_end_e": 0.02, "reaction_energy_eV": {"r²SCAN+rVV10": -0.83, "rev-vdW-DF2": -0.73, "optB88-vdW": -0.87, "HSE06-D3(BJ)": -0.9, "ωB97M-V": -0.85, "spread": "0.17 eV (20%)"}, "vibrations": "calculated", "log10_prefactor_per_second_at_250_C": 12.2}, "other_reactions": [{"equation": "butanal → C₄H₈O(CH₃)*, with what it took from the face in brackets", "r²SCAN+rVV10": {"reaction_energy_eV": -1.7}}]}}, "inhibitor_layers": {"Ru(0001)": {"form": "a layer of C₄H₇O from butanal, held by C–Ru and O–Ru bonds (butanal → C₄H₇O* + ½ H₂)", "molecules_in_the_cell": 6, "molecules_per_nm2": 3.8, "height_Å": 4.8, "bonds_to_the_face": {"C–Ru": {"for_each_molecule": 3.0, "mean_Å": 2.32}, "O–Ru": {"for_each_molecule": 1.5, "mean_Å": 2.18}}, "share_of_the_face_hidden_from_above": 0.96, "widest_opening_from_above_Å": 0.7, "widest_opening_with_one_missing_Å": 2.8, "energy_of_adding_the_first_eV": {"r²SCAN+rVV10": -1.62, "rev-vdW-DF2": -1.35, "optB88-vdW": -1.27, "spread": "0.35 eV (22%)"}}, "SiOCH": {"no_layer": "No layer was built, since by r²SCAN+rVV10 the whole molecule leaves within a second even at 100 °C, and no reaction that was found would leave a lasting product within an hour at 1 kPa and up to 400 °C."}}, "precursor_on_a_full_layer": {"Ru(0001)": {"cell": "1.57 nm², with 172 atoms in the slab and its layer, 2×2 k-points and a cutoff of 540 eV", "whole_molecule": {"held_by": "no bond or hydrogen bond, going by distances", "shortest_distances_Å": {"its H to an inhibitor's H": 2.17}, "height_of_its_Ru_above_the_undisturbed_layer's_highest_heavy_atom_Å": 2.7, "bader_charge_of_the_bound_molecule_e": 0.02, "binding_energy_eV": {"r²SCAN+rVV10": -0.91, "rev-vdW-DF2": -0.78, "optB88-vdW": -1.09, "spread": "0.31 eV (34%)"}, "vibrations": "estimated", "desorption": {"log10_prefactor_per_second_at_250_C": 19.1, "log10_rate_constant_per_second": {"r²SCAN+rVV10": [9.5, 11.4, 12.6], "rev-vdW-DF2": [11.1, 12.7, "at once"], "optB88-vdW": [7.5, 9.7, 11.2], "spread": [3.6, 3.0, null]}}}}}, "precursor_on_a_layer_with_one_molecule_missing": {"Ru(0001)": {"cell": "1.57 nm², with 160 atoms in the slab and its layer, 2×2 k-points and a cutoff of 540 eV", "whole_molecule": {"held_by": "no bond or hydrogen bond, going by distances", "shortest_distances_Å": {"its H to an inhibitor's H": 2.11}, "height_of_its_Ru_above_the_undisturbed_layer's_highest_heavy_atom_Å": 1.8, "bader_charge_of_the_bound_molecule_e": 0.02, "binding_energy_eV": {"r²SCAN+rVV10": -0.97, "rev-vdW-DF2": -0.77, "optB88-vdW": -1.1, "spread": "0.33 eV (34%)"}, "vibrations": "estimated", "desorption": {"log10_prefactor_per_second_at_250_C": 19.1, "log10_rate_constant_per_second": {"r²SCAN+rVV10": [8.8, 10.8, 12.1], "rev-vdW-DF2": [11.2, 12.7, "at once"], "optB88-vdW": [7.3, 9.6, 11.1], "spread": [3.9, 3.1, null]}}}}}, "comparison": {"about": "These are calculated steps on ideal slabs, and no forecast of whether or where a film grows, even where the methods agree. A rule that we built on such steps called 22 of 50 published cases of selective deposition rightly (44%), where always saying “no selectivity” gets 25. What follows comes from the same states as the rates above. The precursor's uptake is how often an empty site gains it for at least a second. Where the bound molecule stays that long, every collision is assumed to count, less any that a calculated saddle before that state turns back. Otherwise it's the collisions times the chance of its likeliest reaction that leaves its central atom there. It has a range where a product can fall back or carry that atom off, or where the whole molecule, if it ignored its neighbours, would fill most sites but leaves within a second, as the further step that uses that state up takes a second or no time. Where r²SCAN+rVV10 has a by-product leave within that second, its calculated exit is the further step, and gives no range. By our own criterion the inhibitor stays where a lone molecule takes the layer's form within 100 s at 100 Pa, and then can't return to the gas within a second. A form that loses an H to a metal, or an acidic one to a bare metallic nitride's N or a metal's adsorbed O (whose hop to the metal is assumed), stays instead unless it's over 0.2 eV uphill in free energy, with that H adsorbed or gone as H₂ at 0.1 Pa, and always where we lack the H's energy. The layer is then taken to be complete, unless heat removes one of its molecules, or takes one over the top of a scission on a metal (other than a β hydrogen's), within a second, which may only thin it, and the precursor then has no rate. Nor has it where a form that wouldn't last crosses such a top, or loses one of two fragments other than H, sooner than it returns to the gas. Otherwise, where no form stays the surface is taken to be clean, though a few molecules may still break there, and where only another form does, whose layer wasn't calculated, the precursor has no rate. A layer is full by our own cut-off on what a further molecule gains, and a missing molecule's site is as it was before the inhibitor came. Further bonds, cross-links and reactions of a molecule's leftover ligands are left out, and only a few sorts of loss were searched. A form that has given off a by-product is assumed not to return, though on a hydroxylated oxide it might, by taking a neighbouring OH's proton.", "the_inhibitor's_fate": {"Ru(0001)": {"note": "These leave out its decomposition, which has no calculated rate.", "r²SCAN+rVV10": ["stays unless it decomposes", "stays unless it decomposes", "stays unless it decomposes"], "rev-vdW-DF2": ["stays unless it decomposes", "stays unless it decomposes", "stays unless it decomposes"], "optB88-vdW": ["stays unless it decomposes", "stays unless it decomposes", "stays unless it decomposes"]}, "SiOCH": {"r²SCAN+rVV10": ["reacts too slowly to stay", "reacts too slowly to stay", "reacts too slowly to stay"], "rev-vdW-DF2": ["reacts too slowly to stay", "reacts too slowly to stay", "reacts too slowly to stay"], "optB88-vdW": ["reacts too slowly to stay", "reacts too slowly to stay", "reacts too slowly to stay"], "HSE06-D3(BJ)": ["reacts too slowly to stay", "reacts too slowly to stay", "reacts too slowly to stay"], "ωB97M-V": ["reacts too slowly to stay", "reacts too slowly to stay", "reacts too slowly to stay"]}}, "log10_of_the_precursor's_uptake_on_Ru(0001)_over_that_on_SiOCH": {"without the inhibitor": {"r²SCAN+rVV10": ["11.9 to 14.0", "10.9 to 15.0", "10.1 to 15.8"], "rev-vdW-DF2": ["13.2 to 15.8", "11.9 to 16.6", "11.0 to 17.1"], "optB88-vdW": ["8.7 to 10.7", "8.3 to 12.4", "7.9 to 13.6"], "spread": [5.1, 4.2, 3.5]}}, "at_250_C": {"the inhibitor": "By r²SCAN+rVV10, on Ru(0001) the inhibitor stays unless it decomposes, and on SiOCH it reacts too slowly to stay. On Ru(0001) no rate is given for the layer's loss by heat or H₂. The film's own surface is like Ru(0001), so in this model further doses of the inhibitor would fare on the film as they do there.", "without the inhibitor": "By r²SCAN+rVV10, on Ru(0001) the precursor binds by 3.4 eV and stays, and is assumed to be taken up at every collision, which is an upper limit, as any barrier on its way in is left out. On Ru(0001) its bound state already has a bond far longer than in the gas, and so is partly reacted. On SiOCH the precursor is taken up by reacting (O–H* + Ru(PhEt)(Et-chd) → O–Ru(PhEt)(Et-chd·H)* (one of its paths)), at under 10^-10 s⁻¹, or at about 10^-7 s⁻¹ if the product of another path (O–H* + Ru(PhEt)(Et-chd) → O–Ru(Et-chd)(PhEt·H)*), which can fall back, is used up at once. On SiOCH that reaction may have an easier way than the one that is given, so the rate may be too low. On SiOCH the uptake leaves out one more reaction, which has no sound top, and is probably slower. Its calculated uptake is at least tenfold faster on Ru(0001) by all 3 methods."}}, "run_times": {"about": "Measured hours of all the calculations that this pair draws on, most of which other records share. A card is a GPU.", "programs": ["dft", "dft", "PET-MAD-S 1.6.0", "dft-python", "simple-dftd3 1.7"], "r²SCAN+rVV10": {"core_hours": 2113.71}, "rev-vdW-DF2": {"core_hours": 264.66}, "optB88-vdW": {"core_hours": 241.04}, "HSE06-D3(BJ)": {"core_hours": 0.08, "card_hours": 0.1}, "ωB97M-V": {"core_hours": 0.21, "card_hours": 0.24}, "searches, and other runs": {"core_hours": 673.6, "card_hours": 0.28}}}